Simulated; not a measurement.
{"formula": "Sc2SnO", "space_group": "Pnma", "property": "band gap", "method": {"name": "HSE06, without phonons or spin–orbit coupling", "program": "dft", "known_error": "In our tests HSE06 left no gap in two magnets that are measured to have one of about 1 eV or more."}, "notes": ["The calculation keeps the crystal's symmetry, so it could miss a gap that needs orbitals or charges to order, or atoms to pair."], "caution": "Some of these results are doubtful; see the notes after them.", "structure": {"cell": {"a": 9.743, "b": 3.442, "c": 9.284}, "sites": [["Sc", "4c", 0.0724, 0.25, 0.1949], ["Sc", "4c", 0.1241, 0.25, 0.5634], ["Sn", "4c", 0.1891, 0.25, 0.8794], ["O", "4c", 0.487, 0.25, 0.1086]], "relaxed_in": "r²SCAN", "starting_structure": "a calculated one from the Alexandria database"}, "values": {"band_gap_eV": 0.0}, "ground_state": {"method": "r²SCAN", "program": "dft", "energy_above_hull_meV_per_atom": 95, "band_gap_eV": 0.0, "band_gap_with_spin_orbit_eV": 0.0, "magnetic_order": "ferromagnetic"}, "notes_on_the_results": {"notes": ["Neither spin has a gap at the Fermi level in HSE06.", "The moments change markedly in HSE06: one on Sc is 0.05 μB, against 0.16 μB in r²SCAN.", "HSE06's run for the gap ends with other moments than the ground state's: the net moment per formula unit goes from 0.54 to 0.18 μB.", "The remaining notes are on the crystal's structure and ground state.", "DFT often gives a metal weak moments that the real one lacks, so this one's may not be real."]}, "run_times": {"this_property": ["HSE06 single point with band energies (16 atoms, 48 k-points, bands at 7 k-points, spin-polarised): 9.8 min on 16 vCPUs (AMD EPYC)."]}}